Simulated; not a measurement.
{"formula": "Ba2SnSbP", "space_group": "P2_1/m", "property": "electronic permittivity and Born charges", "method": {"name": "HSE06 perturbation theory, with the ions held, on the structure from r²SCAN+rVV10", "program": "dft", "known_error": "In our tests of HSE06 on 19 crystals without moments, the electronic permittivity was typically 2% from the measured one, and at worst 35% too low."}, "notes": ["The structure's stability wasn't tested in HSE06.", "The values leave out spin–orbit coupling."], "caution": "Some of these results are doubtful; see the notes after them.", "values": {"electronic_permittivity": null, "refractive_index": null, "principal_refractive_indices": null, "birefringence": null, "reflectance_below_the_gap": null, "electronic_polarisability_Å3_per_formula_unit": null, "electronic_permittivity_tensor": null, "born_charges_e": null}, "structure": {"cell": {"a": 7.829, "b": 4.581, "c": 10.985, "beta": 108.64}, "sites": [["Ba", "2e", 0.2207, 0.25, 0.388], ["Ba", "2e", 0.2229, 0.25, 0.9827], ["Sn", "2e", 0.4982, 0.25, 0.7966], ["Sb", "2e", 0.6952, 0.25, 0.3485], ["P", "2e", 0.8293, 0.25, 0.8177]], "relaxed_in": "r²SCAN+rVV10", "starting_structure": "a calculated one from the Alexandria database"}, "ground_state": {"method": "r²SCAN+rVV10", "program": "dft", "energy_above_hull_meV_per_atom": 45, "magnetic_order": "none"}, "notes_on_the_results": {"notes": ["The numbers that follow are only as calculated, and are too unsure to count as results. The response to a field didn't converge with the k-points of our usual mesh, and no finer one was run.", "Electronic permittivity ε∞, with the ions held: 10.79 along b, and from 7.48 to 8.87 in the plane of a and c, with a mean of 9.05. Well below the gap and above the vibrations, the mean gives a refractive index of 3.008, and the birefringence is 0.550.", "Born charges in e, as means over directions: Ba1 +2.52 (principal values +2.13, +2.48 and +2.95), Ba2 +2.63 (principal values +2.31, +2.43 and +3.15), Sn +0.79 (principal values −0.52, +1.10 and +1.78), Sb −2.71 (principal values −3.67, −2.31 and −2.16), P −3.22 (principal values −4.06, −3.01 and −2.59).", "Where the gap without exact exchange is narrow or closed, as it is here, HSE06's electronic permittivity can be far off.", "The remaining notes are on the crystal's structure and ground state.", "In r²SCAN+rVV10, a gap as narrow as this crystal's is often half the real one, or less."]}, "run_times": {"this_property": ["HSE06 single point (10 atoms, 24 k-points): 9 s on 16 vCPUs (AMD EPYC).", "HSE06 DFPT permittivity and Born charges with their ground state (10 atoms, 24 k-points): 19 min on 32 vCPUs (Intel Xeon).", "Together these used 10 vCPU-hours."]}}